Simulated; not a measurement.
{"formula": "Ba2CaPd4Sn3", "space_group": "P-4m2", "property": "optical response and colour of a metal", "method": {"name": "r²SCAN", "program": "dft", "known_error": "In our tests on 21 metals, its reflectance near 633 nm missed the measured one by 4 percentage points in the median, but by 19 to 28 in copper, TiN and AuAl₂, and in an earlier test by 38 in VN."}, "notes": ["The spectrum is that of independent particles, without local fields or spin–orbit coupling. The free electrons' damping isn't calculated, but taken as 0.1 eV. The transitions between bands are smeared by 0.1 eV, and their lifetimes, which would smooth peaks and dips, are left out.", "A reflectance is a flat surface's at normal incidence, and the colour is that of its mirror reflection in daylight. They and ε are means over polarisations. The film is free-standing and has that mean ε, and the sunlight is AM1.5G. The sphere is far smaller than the wavelength, and a value for a range is a mean over photon energy. The dip is the lowest clear local minimum from 390 to 750 nm, and its place is only rough.", "The lowest plasmon is taken as the first energy at which ε₁ rises through zero with an ε₂ under 2, or under 5 if that zero is sharp. The strongest peak of energy loss can lie far higher. Over 8 eV ε₁ often grazes zero, so the plasmon can be many eV wide, and another zero could have counted. Its energy hasn't been tested against measurement."], "structure": {"cell": {"a": 4.75, "c": 11.172}, "sites": [["Ba", "2g", 0, 0.5, 0.2643], ["Ca", "1a", 0, 0, 0], ["Pd", "1c", 0.5, 0.5, 0.5], ["Pd", "1d", 0, 0, 0.5], ["Pd", "2g", 0, 0.5, 0.8581], ["Sn", "1b", 0.5, 0.5, 0], ["Sn", "2g", 0, 0.5, 0.615]], "relaxed_in": "r²SCAN", "starting_structure": "a calculated one from the Alexandria database"}, "values": {"unscreened_plasma_energy_of_free_electrons_eV": 3.19, "least_unscreened_plasma_energy_over_polarisations_eV": 2.23, "polarisation_of_plasmon_and_onset": "across c", "lowest_plasmon_eV": 11.3, "interband_onset_eV": null, "reflectance_percent": {"450 nm": 40, "550 nm": 45, "633 nm": 55, "650 nm": 56}, "permittivity_at_633_nm": {"ε1": -4.7, "ε2": 9.2}, "dip_in_reflectance": {"wavelength_nm": 500, "reflectance_percent": 33}, "interband_ε2": {"0.5 eV": 75, "0.75 eV": 36, "1 eV": 24, "1.25 eV": 19, "1.5 eV": 19, "2 eV": 8.6, "3 eV": 8.2, "5 eV": 5.6}, "plasmonic_quality_−ε1/ε2_at_633_nm": 0.51, "colour_CIELAB": {"L*": 73, "a*": 11, "b*": 8, "C*": 13}, "sunlight_absorbed_by_an_opaque_piece_percent": 45, "daylight_through_a_10_nm_film_percent": 48, "width_of_hyperbolic_range_eV": 0.0, "absorption_of_a_small_sphere_in_water_um2_per_um3": {"400 to 700 nm": 26, "700 to 1350 nm": 7.8}, "mean_interband_ε2_from_800_to_2500_nm": 31}, "ground_state": {"method": "r²SCAN", "program": "dft", "energy_above_hull_meV_per_atom": 40, "magnetic_order": "none"}, "notes_on_the_results": {"notes": ["The free electrons' plasma energy is 3.19 eV (3.6 across c and 2.2 along c). The plasmon is given for light polarised across c, where the crystal conducts best. That polarisation's ε₁ first rises through zero at 1.42 eV, but with an ε₂ of 14 that is too damped to count as a plasmon. The lowest zero that is sharp, or has little loss, is the plasmon at 11.30 eV.", "Up to 8 eV, the mean ε₂ of the transitions between bands has a local peak of 9.5 at 2.8 eV. For light polarised across c, the ε₂ of the transitions between bands is already over 1 at 0.3 eV, the lowest energy that is looked at, so no onset is given. A clear window, in which it stays under 1 just above the plasmon, is looked for only where the plasmon lies under 5 eV.", "At 633 nm, by axis, ε is −1.9 + 9.9i across c and −10 + 7.8i along c. Depending on the polarisation, it reflects 46% across c and 72% along c, a contrast of 26 points.", "Between 0.5 and 5 eV, a small sphere of it in water absorbs with its most prominent peak at 2.29 eV, where its cross-section for each volume is 35 μm² per μm³ and ε is −3.0 + 4.6i for the polarisation that absorbs most. By 5 eV that cross-section has risen further, to 76. The sphere's plasmon needs ε₁ near −3.5 and a small ε₂.", "From 5.92 eV to 6.39 eV, ε₁ is negative for one polarisation and positive for another, and that is the widest of several such stretches. But to count as hyperbolic it has to be larger in size than ε₂ in both, and no such range is 0.05 eV wide. Within that stretch it comes nearest at 6.09 eV, where ε is −0.67 + 3.9i across c and 0.55 + 3.3i along c."]}, "run_times": {"this_property": ["r²SCAN single point with independent-particle optics (10 atoms, 256 k-points, 128-point k-mesh for the optics, 181 bands, k·p interpolation between the k-points): 2.3 min on 4 vCPUs (AMD EPYC)."]}}